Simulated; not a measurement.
{"series": "Ru(C6H6)(chd)* → Ru(cyclo[CCHCHCHCHCH])(chd)* + H* (chd is 1,3-cyclohexadiene, C6H8) (C6H6 is benzene, C6H6) on Ru(10-15)", "what_changes": "the layer that covers the face", "about": "These values are gathered from the members' own records, and the series may have further members that aren't given here. A pair of members is compared in the methods that have both. The methods disagree on it if two put it in opposite orders, each by more than any stated margin, and it's otherwise too close to tell if one is within that margin. Signs are counted likewise. A percentage is null where the mean size is within the margin. Agreement between methods doesn't show that they're right.", "quantities": [{"quantity": "the top above the free molecule, in eV", "methods_and_checks": ["Plane-wave PAW DFT. rev-vdW-DF2 made the structures and vibrations, from starts that learned potentials proposed, and r²SCAN+rVV10, optB88-vdW and RPBE are single points on those structures. optB88-vdW is close kin to rev-vdW-DF2, so their agreement shows little. RPBE has no dispersion, so it binds large fragments too weakly, to the slab and to each other. A star marks what is adsorbed. Energies are electronic, with no zero-point energy unless they say so. PET-MAD ran with D3 dispersion. A covered cell keeps its whole layer, and no barrier to getting through that is counted. Against 15 barriers of small molecules on Ru, Rh, Ir and NiAl, derived from measurements (three are those of functionals that match molecular beams, one of them RPBE), the mean absolute error was 0.41 eV (46% of the mean size) in rev-vdW-DF2, 0.50 (55%) in r²SCAN+rVV10, 0.35 (39%) in optB88-vdW and 0.16 (18%) in RPBE. On average rev-vdW-DF2 put the 7 from the gas 0.56 eV (77%) too low, the 5 splittings on the surface 0.29 eV (31%) too low and the 3 recombinations 0.28 eV (22%) too high. In rev-vdW-DF2, 29 differences between them of over 0.2 eV (0.87 on average) were 58% off, and 86% had the right sign. So rev-vdW-DF2 missed our pass mark (0.2 eV and 25%, with differences under 50% off and 85% right in sign). RPBE met it. Trends between faces are barely tested. No measured case had a halogen, a precursor or a large ligand, or was on Mo or a silicide. That check is of clean faces. Among spectators only two values were checked, water's binding among O on Ru and CO's barrier to burning among O on Rh (with 0.44 of a layer, against the measured 0.5), and the mean absolute error was 0.18 eV (20% of the mean size) in rev-vdW-DF2, 0.33 (37%) in r²SCAN+rVV10, 0.18 (21%) in optB88-vdW and 0.27 (30%) in RPBE. These are too few for a pass."], "members": [{"member": "none", "rev-vdW-DF2": -3.84, "r²SCAN+rVV10": -4.44, "optB88-vdW": -3.51, "RPBE": -0.75}, {"member": "chd*, 2 in the cell, or 1.2 a nm² (chd is 1,3-cyclohexadiene, C6H8)", "note": "Its own record lists doubts.", "rev-vdW-DF2": -2.59, "r²SCAN+rVV10": -3.05, "optB88-vdW": -2.3, "RPBE": 0.85}, {"member": "CO*, 10 in the cell, or 5.9 a nm²", "note": "Its own record lists doubts.", "rev-vdW-DF2": -3.38, "r²SCAN+rVV10": -3.93, "optB88-vdW": -3.2, "RPBE": 0.5}, {"member": "NH*, 10 in the cell, or 5.9 a nm²", "note": "Its own record lists doubts. ", "rev-vdW-DF2": -1.47, "r²SCAN+rVV10": -1.77, "optB88-vdW": -1.45, "RPBE": 1.46}, {"member": "O*, 10 in the cell, or 5.9 a nm²", "note": "Its own record lists doubts. ", "rev-vdW-DF2": -2.72, "r²SCAN+rVV10": -3.09, "optB88-vdW": -2.62, "RPBE": 0.53}, {"member": "H*, 20 in the cell, or 11.8 a nm²", "note": "Its own record lists doubts.", "rev-vdW-DF2": -1.89, "r²SCAN+rVV10": -2.33, "optB88-vdW": -1.5, "RPBE": 1.47}], "agreement": {"margin": 0.05, "all methods but RPBE": {"on_each_member's_sign": {"agree": 6, "disagree": 0}, "on_each_pair's_order": {"agree": 13, "disagree": 0, "too_close_to_tell": 2}}, "all methods": {"on_each_member's_sign": {"agree": 1, "disagree": 5}, "on_each_pair's_order": {"agree": 12, "disagree": 0, "too_close_to_tell": 3}}, "r²SCAN+rVV10 against rev-vdW-DF2": {"on_each_member's_sign": {"agree": 6, "disagree": 0}, "on_each_pair's_order": {"agree": 14, "disagree": 0, "too_close_to_tell": 1}, "mean_difference": -0.453, "mean_absolute_difference_as_percent_of_the_mean_size": 17.1, "mean_absolute_difference_in_changes_between_members_as_percent_of_their_mean_size": 12.5}, "optB88-vdW against rev-vdW-DF2": {"on_each_member's_sign": {"agree": 6, "disagree": 0}, "on_each_pair's_order": {"agree": 14, "disagree": 0, "too_close_to_tell": 1}, "mean_difference": 0.218, "mean_absolute_difference_as_percent_of_the_mean_size": 8.2, "mean_absolute_difference_in_changes_between_members_as_percent_of_their_mean_size": 16.1}, "RPBE against rev-vdW-DF2": {"on_each_member's_sign": {"agree": 1, "disagree": 5}, "on_each_pair's_order": {"agree": 13, "disagree": 0, "too_close_to_tell": 2}, "mean_difference": 3.32, "mean_absolute_difference_as_percent_of_the_mean_size": 125.6, "mean_absolute_difference_in_changes_between_members_as_percent_of_their_mean_size": 35.9}}}]}